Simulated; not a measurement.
{"formula": "C7H17Cl2F3N2O4Pt", "space_group": "P-1", "property": "Bader charges", "method": {"name": "r²SCAN+rVV10, with Bader's analysis of the density", "program": "our DFT code", "known_error": "In our tests on over 100 crystals, our DFT code's and VASP's mean charges of an element differed by 0.01 e in the median, and by about 0.3 e at most, in perchlorates, where our DFT code's match a calculation with all the electrons."}, "notes": ["Sites are numbered by element in the order of the structure's list, and are given only where an element's atoms differ by 0.05 e or more.", "A Bader charge is not an oxidation state: in a salt it's usually smaller, and in an alloy it also counts how the atoms share the space.", "Our own script averages the atoms' charges, and gives any maximum of the density on a bond between two like atoms of a non-metal or metalloid to those atoms.", "The values leave out spin–orbit coupling.", "The remaining notes are on the crystal's structure and ground state.", "In a crystal of molecules, the gap in r²SCAN+rVV10 was typically 35 to 45% narrower than by G₀W₀ in our tests."], "structure": {"cell": {"a": 6.093, "b": 7.906, "c": 15.422, "alpha": 101.62, "beta": 93.75, "gamma": 108.01}, "sites": [["N", "2i", 0.0957, 0.1039, 0.1767], ["N", "2i", 0.2434, 0.4356, 0.307], ["H", "2i", 0.0084, 0.5616, 0.3612], ["H", "2i", 0.0265, 0.497, 0.7576], ["H", "2i", 0.0544, 0.9781, 0.8659], ["H", "2i", 0.0409, 0.3215, 0.1318], ["H", "2i", 0.215, 0.6919, 0.3027], ["H", "2i", 0.2137, 0.0341, 0.1727], ["H", "2i", 0.1931, 0.9413, 0.4174], ["H", "2i", 0.2681, 0.2534, 0.088], ["H", "2i", 0.3895, 0.1572, 0.4757], ["H", "2i", 0.3362, 0.5467, 0.445], ["H", "2i", 0.3625, 0.8998, 0.7893], ["H", "2i", 0.3779, 0.8098, 0.6908], ["H", "2i", 0.425, 0.5504, 0.2088], ["H", "2i", 0.5065, 0.3718, 0.2392], ["H", "2i", 0.4972, -0.0042, 0.41], ["H", "2i", 0.478, 0.5684, 0.6053], ["H", "2i", 0.4614, 0.3485, 0.623], ["Pt", "2i", 0.0396, 0.1652, 0.3068], ["C", "2i", 0.0991, 0.5554, 0.3027], ["C", "2i", 0.1879, 0.2779, 0.1484], ["C", "2i", 0.3117, 0.7108, 0.0201], ["C", "2i", 0.3522, 0.0501, 0.4143], ["C", "2i", 0.3589, 0.4161, 0.224], ["C", "2i", 0.4232, 0.5222, 0.3868], ["C", "2i", 0.488, 0.1178, 0.9266], ["O", "2i", 0.266, 0.7945, 0.7349], ["O", "2i", 0.2998, 0.0806, 0.9561], ["O", "2i", 0.3358, 0.1194, 0.3369], ["O", "2i", 0.4601, 0.9587, 0.1452], ["Cl", "2i", 0.0292, 0.7474, 0.5467], ["Cl", "2i", 0.1793, 0.1401, 0.7077], ["F", "2i", 0.1008, 0.721, 0.0328], ["F", "2i", 0.3296, 0.5636, 0.0477], ["F", "2i", 0.3215, 0.678, 0.9316]], "relaxed_in": "r²SCAN+rVV10", "starting_structure": "a measured one from the Crystallography Open Database"}, "values": {"mean_charges_e": {"N": -1.03, "H": 0.19, "Pt": 1.34, "C": 0.75, "O": -1.17, "Cl": -0.49, "F": -0.68}, "charges_of_unlike_sites_e": {"N1": -1.08, "N2": -0.99, "H1": 0.08, "H2": 0.06, "H3": 0.5, "H4": 0.06, "H5": 0.07, "H6": 0.5, "H7": 0.05, "H8": 0.13, "H9": 0.01, "H10": 0.08, "H11": 0.66, "H12": 0.64, "H13": 0.08, "H14": 0.07, "H15": 0.04, "H16": 0.07, "H17": 0.07, "C1": 0.27, "C2": 0.3, "C3": 1.86, "C4": 0.46, "C5": 0.26, "C6": 0.25, "C7": 1.86, "O1": -1.16, "O2": -1.25, "O3": -1.03, "O4": -1.26}, "mean_basin_volumes_Å3": {"N": 9.5, "H": 5.0, "Pt": 13.3, "C": 7.0, "O": 15.1, "Cl": 30.8, "F": 14.9}}, "ground_state": {"method": "r²SCAN+rVV10", "program": "our DFT code", "energy_above_hull_meV_per_atom": 245, "magnetic_order": "none"}, "notes_on_the_results": {"notes": ["The basins leave out 3% of the cell, where the density is under 0.001 electrons per bohr³."]}, "run_times": {"this_property": ["Our DFT code, r²SCAN+rVV10 single point with Bader charges (72 atoms, 72 k-points): 58 s on 16 vCPUs (Intel Xeon)."]}}